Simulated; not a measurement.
{"material": "monolayer ZrS₃ on Y(0001)", "family": "contacts to monolayer semiconductors", "design": {"channel": "ZrS3", "contact": "Y", "face": null}, "system": "monolayer ZrS₃ on Y(0001)", "channel": "ZrS₃", "contact": "Y", "contact_structure": "hcp", "contact_face": "(0001)", "method": "One unstrained sheet on a slab of the contact, relaxed in r²SCAN+rVV10 by our DFT code, with 0.1 eV of Gaussian smearing, from a structure that the learned potential PET-MAD had chosen and relaxed. The free sheet's HSE06 band edges, with spin–orbit shifts from r²SCAN in VASP, are placed by the electrostatic potential at the sheet's innermost atoms. The values are the cells' weighted mean.", "check_against_measurements": {"summary": "Against published spectra of 18 monolayers on clean conductors (such as those of Bruix et al.), hole barriers were 0.20 eV off (root mean square, and 0.64 at worst), and the change from one channel to another 0.13 eV off, while three monolayer transistors' electron barriers (Xing et al. and Liu et al.) were 0.16 to 0.63 eV under the calculated ones. The change from one contact to another is much less sure: in those spectra it was 0.23 eV off, no better than predicting no change (0.20), and in devices, mostly of thicker flakes that were calculated as one sheet, it was 0.34 eV off against 0.42, a gain that rests on one laboratory's series, with only 5 of 14 large calculated changes measured at half their size or more. One more measured contact gave no result, as its relaxation didn't settle. A later comparison, with one spectrum each of MoSSe, WSSe, PtTe₂, phosphorene, arsenene and PbI₂ (such as that of Sakano et al.), was worse: their hole barriers were 0.38 eV off (0.73 for phosphorene), and a change of channel 0.41 eV, against 0.73 for predicting none. Beyond those, only the dichalcogenides of Mo and W, PtSe₂, InSe and GaSe were compared. The other properties, the metallic compounds and most of the other contacts weren't.", "properties": {"electron barrier": {"bar": "missed, with an error of 0.23 eV in a change of contact in spectra, against 0.20 for predicting no change, though it met the bar in devices and, over all the spectra, for a change of channel", "least_change_taken_as_resolved": "0.45 eV"}, "hole barrier": {"bar": "missed, with an error of 0.23 eV in a change of contact in spectra, against 0.20 for predicting no change, though it met the bar in devices and, over all the spectra, for a change of channel", "least_change_taken_as_resolved": "0.45 eV"}}, "failed": {"a barrier's change between two contacts, against spectra": "an error in a change of 0.23 eV, against a bar of 0.40 and 0.20 for predicting no change, though it beat that against devices"}}, "limits": "This is an ideal, clean and static contact to an undoped sheet, unlike a metal that is evaporated straight onto one. The free sheet's edges are moved rigidly, which leaves out the contact's screening of the gap and the mixing of their states. Barriers read from transistors can be far lower. Only pure Fe, Co and Ni have spin, and no charge density wave is looked for, though a contact's free top layer can relax into one. The sheet can shift one thin slab's work function by up to about 0.3 eV.", "caution": "Some of these results are doubtful; see the notes after them.", "definitions": "The electron barrier is the sheet's conduction edge less the Fermi level, and the hole barrier the Fermi level less its valence edge. The spacing is between the two facing planes of atoms. The work of separation parts the two without letting either relax.", "free_sheet": {"structure": "ZrSe₃ type", "lattice_A": [3.635, 5.155], "ionisation_energy_eV": 6.634, "electron_affinity_eV": 4.61}, "values": {"electron_barrier_eV": 0.003, "hole_barrier_eV": 2.02, "work_function_of_slab_underside_eV": 3.33, "vacuum_level_change_on_adding_sheet_eV": 1.354, "rigid_work_of_separation_J_per_m2": 6.145, "spacing_between_outer_planes_A": 1.691}, "cells": [{"contact_thickness": "4 planes", "contact_strains": [0.0141, -0.0092], "area_A2": 93.68, "weight": 0.5, "values": {"electron_barrier_eV": 0.075, "hole_barrier_eV": 1.949, "work_function_of_slab_underside_eV": 3.331, "vacuum_level_change_on_adding_sheet_eV": 1.403, "rigid_work_of_separation_J_per_m2": 6.238, "spacing_between_outer_planes_A": 1.714}, "largest_force_eV_per_A": 0.026, "structure_from_learned_potential": {"cell_A": [[3.635, 0.0, 0.0], [0.0, 25.774, 0.0], [0.0, 0.0, 30.96]], "symbols": ["Zr", "Zr", "S", "S", "S", "S", "S", "S", "Zr", "Zr", "S", "S", "S", "S", "S", "S", "Zr", "Zr", "S", "S", "S", "S", "S", "S", "Zr", "Zr", "S", "S", "S", "S", "S", "S", "Zr", "Zr", "S", "S", "S", "S", "S", "S", "Y", "Y", "Y", "Y", "Y", "Y", "Y", "Y", "Y", "Y", "Y", "Y", "Y", "Y", "Y", "Y", "Y", "Y", "Y", "Y", "Y", "Y", "Y", "Y", "Y", "Y", "Y", "Y", "Y", "Y", "Y", "Y"], "positions_A": [[2.258, 4.929, 22.076], [4.057, 7.612, 19.276], [2.142, 6.385, 17.952], [4.073, 5.962, 23.635], [3.747, 8.825, 17.036], [4.404, 9.091, 23.536], [2.305, 7.547, 21.129], [4.43, 10.171, 20.02], [2.603, 10.116, 21.965], [4.754, 12.826, 19.293], [1.649, 11.603, 17.066], [4.435, 11.156, 23.531], [3.164, 14.108, 17.758], [4.78, 14.124, 23.927], [2.895, 12.693, 21.11], [4.798, 15.265, 20.545], [2.962, 15.205, 22.378], [4.877, 17.89, 19.668], [3.13, 16.775, 18.424], [4.786, 16.201, 23.96], [1.528, 18.648, 17.054], [4.528, 19.597, 23.726], [2.971, 17.876, 21.53], [4.485, 20.418, 20.134], [2.689, 20.506, 22.094], [4.124, 22.945, 19.102], [3.677, 21.435, 17.054], [4.497, 21.66, 23.581], [2.162, 24.091, 17.554], [4.077, 24.561, 23.439], [2.361, 23.01, 20.928], [4.066, 25.605, 19.976], [2.264, 25.591, 21.867], [4.016, 28.294, 19.19], [2.156, 27.229, 17.594], [4.071, 26.63, 23.422], [3.919, 29.778, 17.028], [4.07, 29.662, 23.64], [2.214, 28.171, 21.003], [4.064, 30.725, 20.208], [1.847, 22.504, 15.427], [-0.233, 19.363, 15.385], [1.381, 15.964, 16.645], [-0.125, 12.775, 15.493], [1.908, 9.638, 15.359], [0.267, 6.4, 15.924], [2.081, 3.063, 15.422], [0.306, -0.1, 16.35], [1.817, 20.404, 12.562], [0.0, 17.183, 12.562], [1.817, 13.961, 12.562], [0.0, 10.739, 12.562], [1.817, 7.517, 12.562], [0.0, 4.296, 12.562], [1.817, 1.074, 12.562], [0.0, 23.626, 12.562], [1.817, 22.552, 9.732], [0.0, 19.33, 9.732], [1.817, 16.109, 9.732], [0.0, 12.887, 9.732], [1.817, 9.665, 9.732], [0.0, 6.444, 9.732], [1.817, 3.222, 9.732], [0.0, 0.0, 9.732], [1.817, 20.404, 7.0], [0.0, 17.183, 7.0], [1.817, 13.961, 7.0], [0.0, 10.739, 7.0], [1.817, 7.517, 7.0], [0.0, 4.296, 7.0], [1.817, 1.074, 7.0], [0.0, 23.626, 7.0]]}, "structure_after_dft": {"cell_A": [[3.635, 0.0, 0.0], [0.0, 25.774, 0.0], [0.0, 0.0, 30.96]], "symbols": ["Zr", "Zr", "S", "S", "S", "S", "S", "S", "Zr", "Zr", "S", "S", "S", "S", "S", "S", "Zr", "Zr", "S", "S", "S", "S", "S", "S", "Zr", "Zr", "S", "S", "S", "S", "S", "S", "Zr", "Zr", "S", "S", "S", "S", "S", "S", "Y", "Y", "Y", "Y", "Y", "Y", "Y", "Y", "Y", "Y", "Y", "Y", "Y", "Y", "Y", "Y", "Y", "Y", "Y", "Y", "Y", "Y", "Y", "Y", "Y", "Y", "Y", "Y", "Y", "Y", "Y", "Y"], "positions_A": [[2.236, 4.947, 22.017], [4.036, 7.617, 19.255], [2.132, 6.405, 17.945], [4.04, 5.979, 23.588], [3.72, 8.845, 17.044], [4.427, 9.085, 23.517], [2.294, 7.556, 21.123], [4.424, 10.183, 20.025], [2.596, 10.116, 21.942], [4.756, 12.861, 19.27], [1.646, 11.588, 17.132], [4.4, 11.155, 23.502], [3.135, 14.133, 17.798], [4.812, 14.129, 23.924], [2.886, 12.704, 21.128], [4.812, 15.292, 20.563], [2.979, 15.222, 22.382], [4.88, 17.886, 19.7], [3.122, 16.835, 18.45], [4.805, 16.207, 23.976], [1.494, 18.689, 17.084], [4.512, 19.624, 23.73], [2.981, 17.893, 21.578], [4.493, 20.433, 20.168], [2.702, 20.53, 22.097], [4.11, 22.977, 19.061], [3.626, 21.409, 17.126], [4.544, 21.691, 23.584], [2.157, 24.106, 17.555], [4.036, 24.601, 23.389], [2.36, 23.027, 20.929], [4.048, 25.631, 19.94], [2.244, 25.622, 21.806], [4.012, 28.292, 19.107], [2.161, 27.236, 17.566], [4.064, 26.67, 23.364], [3.931, 29.798, 17.003], [4.054, 29.678, 23.588], [2.209, 28.208, 20.966], [4.045, 30.748, 20.166], [1.803, 22.451, 15.468], [-0.27, 19.331, 15.383], [1.357, 16.023, 16.672], [-0.141, 12.758, 15.547], [1.881, 9.65, 15.353], [0.256, 6.446, 15.907], [2.097, 3.078, 15.379], [0.314, -0.094, 16.338], [1.817, 20.404, 12.591], [0.0, 17.183, 12.591], [1.817, 13.961, 12.591], [0.0, 10.739, 12.591], [1.817, 7.517, 12.591], [0.0, 4.296, 12.591], [1.817, 1.074, 12.591], [0.0, 23.626, 12.591], [1.817, 22.552, 9.764], [0.0, 19.33, 9.764], [1.817, 16.109, 9.764], [0.0, 12.887, 9.764], [1.817, 9.665, 9.764], [0.0, 6.444, 9.764], [1.817, 3.222, 9.764], [0.0, 0.0, 9.764], [1.817, 20.404, 6.974], [0.0, 17.183, 6.974], [1.817, 13.961, 6.974], [0.0, 10.739, 6.974], [1.817, 7.517, 6.974], [0.0, 4.296, 6.974], [1.817, 1.074, 6.974], [0.0, 23.626, 6.974]]}}, {"contact_thickness": "5 planes", "contact_strains": [0.0141, -0.0092], "area_A2": 93.68, "weight": 0.5, "values": {"electron_barrier_eV": -0.068, "hole_barrier_eV": 2.091, "work_function_of_slab_underside_eV": 3.33, "vacuum_level_change_on_adding_sheet_eV": 1.306, "rigid_work_of_separation_J_per_m2": 6.052, "spacing_between_outer_planes_A": 1.667}, "largest_force_eV_per_A": 0.025, "structure_from_learned_potential": {"cell_A": [[3.635, 0.0, 0.0], [0.0, 25.774, 0.0], [0.0, 0.0, 33.649]], "symbols": ["Zr", "Zr", "S", "S", "S", "S", "S", "S", "Zr", "Zr", "S", "S", "S", "S", "S", "S", "Zr", "Zr", "S", "S", "S", "S", "S", "S", "Zr", "Zr", "S", "S", "S", "S", "S", "S", "Zr", "Zr", "S", "S", "S", "S", "S", "S", "Y", "Y", "Y", "Y", "Y", "Y", "Y", "Y", "Y", "Y", "Y", "Y", "Y", "Y", "Y", "Y", "Y", "Y", "Y", "Y", "Y", "Y", "Y", "Y", "Y", "Y", "Y", "Y", "Y", "Y", "Y", "Y", "Y", "Y", "Y", "Y", "Y", "Y", "Y", "Y"], "positions_A": [[1.792, 11.073, 24.953], [3.608, 13.369, 21.872], [1.796, 11.724, 20.432], [3.606, 12.216, 26.433], [1.772, 14.562, 20.213], [3.635, 15.137, 26.161], [1.794, 13.522, 23.705], [3.636, 16.142, 22.679], [1.819, 16.149, 24.58], [3.659, 18.816, 21.953], [1.854, 17.734, 20.179], [3.636, 17.204, 26.132], [1.845, 20.295, 20.484], [3.678, 20.252, 26.402], [1.842, 18.738, 23.763], [3.67, 21.304, 23.002], [1.858, 21.292, 24.85], [3.659, 23.837, 21.932], [1.846, 22.363, 20.709], [3.678, 22.333, 26.396], [1.83, 24.933, 20.158], [3.649, 25.351, 26.239], [1.842, 23.876, 23.775], [3.649, 26.477, 22.805], [1.832, 26.428, 24.708], [3.646, 29.091, 22.044], [0.016, 27.771, 19.896], [3.648, 27.423, 26.292], [1.833, 30.409, 20.659], [3.629, 30.429, 26.547], [1.828, 29.04, 23.861], [3.632, 31.653, 23.141], [1.812, 31.548, 25.045], [3.627, 34.134, 22.538], [3.609, 33.941, 17.471], [3.626, 32.502, 26.649], [1.809, 33.995, 20.714], [3.608, 35.922, 26.576], [1.808, 34.183, 24.33], [3.61, 36.669, 23.034], [1.819, 22.632, 18.156], [0.023, 19.235, 18.548], [1.81, 16.118, 18.116], [-0.025, 13.022, 18.63], [1.799, 9.936, 18.554], [1.765, 6.402, 18.744], [1.836, 3.11, 18.34], [0.009, -0.065, 18.296], [1.817, 20.404, 15.444], [0.0, 17.183, 15.444], [1.817, 13.961, 15.444], [0.0, 10.739, 15.444], [1.817, 7.517, 15.444], [0.0, 4.296, 15.444], [1.817, 1.074, 15.444], [0.0, 23.626, 15.444], [1.817, 22.552, 12.599], [0.0, 19.33, 12.599], [1.817, 16.109, 12.599], [0.0, 12.887, 12.599], [1.817, 9.665, 12.599], [0.0, 6.444, 12.599], [1.817, 3.222, 12.599], [0.0, 0.0, 12.599], [1.817, 20.404, 9.732], [0.0, 17.183, 9.732], [1.817, 13.961, 9.732], [0.0, 10.739, 9.732], [1.817, 7.517, 9.732], [0.0, 4.296, 9.732], [1.817, 1.074, 9.732], [0.0, 23.626, 9.732], [1.817, 22.552, 7.0], [0.0, 19.33, 7.0], [1.817, 16.109, 7.0], [0.0, 12.887, 7.0], [1.817, 9.665, 7.0], [0.0, 6.444, 7.0], [1.817, 3.222, 7.0], [0.0, 0.0, 7.0]]}, "structure_after_dft": {"cell_A": [[3.635, 0.0, 0.0], [0.0, 25.774, 0.0], [0.0, 0.0, 33.649]], "symbols": ["Zr", "Zr", "S", "S", "S", "S", "S", "S", "Zr", "Zr", "S", "S", "S", "S", "S", "S", "Zr", "Zr", "S", "S", "S", "S", "S", "S", "Zr", "Zr", "S", "S", "S", "S", "S", "S", "Zr", "Zr", "S", "S", "S", "S", "S", "S", "Y", "Y", "Y", "Y", "Y", "Y", "Y", "Y", "Y", "Y", "Y", "Y", "Y", "Y", "Y", "Y", "Y", "Y", "Y", "Y", "Y", "Y", "Y", "Y", "Y", "Y", "Y", "Y", "Y", "Y", "Y", "Y", "Y", "Y", "Y", "Y", "Y", "Y", "Y", "Y"], "positions_A": [[1.822, 11.022, 24.919], [3.641, 13.343, 21.846], [1.814, 11.729, 20.413], [3.64, 12.141, 26.431], [1.827, 14.532, 20.176], [3.641, 15.056, 26.131], [1.823, 13.482, 23.707], [3.641, 16.084, 22.674], [1.823, 16.085, 24.562], [3.641, 18.75, 21.981], [1.817, 17.734, 20.201], [3.641, 17.124, 26.129], [1.825, 20.195, 20.542], [3.641, 20.206, 26.412], [1.823, 18.683, 23.821], [3.642, 21.255, 23.007], [1.824, 21.24, 24.848], [3.642, 23.832, 21.918], [1.826, 22.304, 20.747], [3.642, 22.285, 26.407], [1.821, 24.906, 20.203], [3.642, 25.342, 26.242], [1.824, 23.838, 23.801], [3.642, 26.434, 22.812], [1.824, 26.4, 24.689], [3.642, 29.107, 21.985], [0.006, 27.717, 19.936], [3.642, 27.411, 26.273], [1.825, 30.409, 20.663], [3.641, 30.416, 26.521], [1.824, 29.008, 23.852], [3.641, 31.632, 23.126], [1.824, 31.534, 25.009], [3.641, 34.118, 22.502], [3.635, 33.923, 17.479], [3.641, 32.487, 26.625], [1.825, 33.967, 20.694], [3.64, 35.845, 26.533], [1.824, 34.156, 24.311], [3.639, 36.648, 23.016], [1.821, 22.682, 18.204], [0.003, 19.216, 18.607], [1.821, 16.117, 18.123], [0.002, 12.996, 18.624], [1.818, 9.918, 18.561], [1.816, 6.348, 18.701], [1.823, 3.059, 18.372], [0.004, -0.094, 18.314], [1.817, 20.404, 15.45], [0.0, 17.183, 15.45], [1.817, 13.961, 15.45], [0.0, 10.739, 15.45], [1.817, 7.517, 15.45], [0.0, 4.296, 15.45], [1.817, 1.074, 15.45], [0.0, 23.626, 15.45], [1.817, 22.552, 12.608], [0.0, 19.33, 12.608], [1.817, 16.109, 12.608], [0.0, 12.887, 12.608], [1.817, 9.665, 12.608], [0.0, 6.444, 12.608], [1.817, 3.222, 12.608], [0.0, 0.0, 12.608], [1.817, 20.404, 9.755], [0.0, 17.183, 9.755], [1.817, 13.961, 9.755], [0.0, 10.739, 9.755], [1.817, 7.517, 9.755], [0.0, 4.296, 9.755], [1.817, 1.074, 9.755], [0.0, 23.626, 9.755], [1.817, 22.552, 6.97], [0.0, 19.33, 6.97], [1.817, 16.109, 6.97], [0.0, 12.887, 6.97], [1.817, 9.665, 6.97], [0.0, 6.444, 6.97], [1.817, 3.222, 6.97], [0.0, 0.0, 6.97]]}}], "notes_on_the_results": {"notes": ["in the first cell, the contact's top atoms have rearranged, by up to 1.03 Å over the learned potential's relaxation and DFT's, while the slab's underside was held flat, so the barriers and the step in the vacuum level include any change that this makes in the contact", "in the first cell, the atoms of the sheet's lowest plane lie from 1.25 to 2.69 Å over the contact's top plane, and the barriers are means over places that differ by up to 0.04 eV", "in the second cell, the contact's top atoms have rearranged, by up to 1.61 Å over the learned potential's relaxation and DFT's, while the slab's underside was held flat, so the barriers and the step in the vacuum level include any change that this makes in the contact", "in the second cell, the atoms of the sheet's lowest plane lie from −0.96 to 2.31 Å over the contact's top plane, and the barriers are means over places that differ by up to 0.32 eV", "in the slab's own method the sheet's conduction edge lies at −0.21 eV from the Fermi level, so with 0.1 eV of smearing electrons enter that band and hold the Fermi level there; the electron barrier uses HSE06's edge with its spin–orbit shift, which lies at +0.21 eV from that one", "a bond in the sheet has changed by over 10%, so the barriers only say where the free sheet's edges would lie"]}, "run_times": ["starting structure from the learned potential PET-MAD, 2 runs (72 to 80 atoms): 70 to 75 s each on 16 vCPUs (AMD EPYC, Intel Xeon).", "r²SCAN+rVV10 relaxation in our DFT code, 2 runs (72 to 80 atoms): 829 to 1,749 s each on 16 vCPUs (Intel Xeon).", "r²SCAN+rVV10 single point in our DFT code, 2 runs (72 to 80 atoms): 133 to 207 s each on 60 vCPUs (AMD EPYC, Intel Xeon).", "r²SCAN+rVV10 single points on the whole and its two parts in our DFT code, 2 runs (72 to 80 atoms): 425 to 441 s each on 16 vCPUs (AMD EPYC)."]}